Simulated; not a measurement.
{"formula": "K7O2IBr2", "space_group": "I4/mmm", "property": "relaxed structure and formation energy", "method": {"name": "r²SCAN+rVV10", "program": "dft"}, "notes": ["A learned potential took the relaxation's first steps, and DFT finished it. No distortion of lower symmetry was looked for, except any that an order of spins or orbitals brings, so the crystal may be unstable against one.", "The values with spin–orbit coupling rest on a further run, with no atom moved. All the others leave it out.", "The hull is built from a list of measured and predicted phases of these elements, in the same method. Most of those were relaxed by a learned potential and then loosely by DFT, which in a few left the potential's cell as it was.", "A label such as K1 counts that element's sites, in the structure's order.", "The formation energy is relative to bcc K, O₂ molecules, solid I₂ and solid Br₂.", "Our list of phases has no other structure of this formula, so none was compared.", "The gap in r²SCAN+rVV10 is typically 20 to 30% too narrow, by our tests."], "structure": {"cell": {"a": 5.172, "c": 26.812}, "sites": [["K", "2a", 0, 0, 0], ["K", "4e", 0, 0, 0.1928], ["K", "8g", 0, 0.5, 0.0986], ["O", "4e", 0, 0, 0.0989], ["I", "2b", 0, 0, 0.5], ["Br", "4e", 0, 0, 0.3156]], "relaxed_in": "r²SCAN+rVV10", "before_relaxation": {"source": "a calculated one from the Alexandria database", "space_group": "I4/mmm", "cell": {"a": 5.302, "c": 27.469}, "sites": [["K", "2a", 0, 0, 0], ["K", "4e", 0, 0, 0.1924], ["K", "8g", 0, 0.5, 0.099], ["O", "4e", 0, 0, 0.0991], ["I", "2b", 0, 0, 0.5], ["Br", "4e", 0, 0, 0.3147]]}}, "values": {"formation_energy_eV_per_atom": -1.565, "energy_above_hull_meV_per_atom": 2, "cohesive_energy_eV_per_atom": 2.95, "band_gap_eV": 1.31, "gap_is_direct": true, "least_direct_gap_eV": 1.31, "density_g_per_cm3": 2.74, "volume_Å3_per_atom": 29.89, "magnetic_order": "none", "formation_energy_with_spin_orbit_eV_per_atom": -1.561, "band_gap_with_spin_orbit_eV": 1.3, "least_direct_gap_with_spin_orbit_eV": 1.3, "dimensions_of_bonding": 3, "is_polar": false, "nearest_neighbours_Å": {"K–O": 2.52, "K–Br": 3.29, "K–I": 3.66}, "neighbours": {"K1": "2 O at 2.65 Å (180° apart) and 4 I at 3.66 Å [KO₂I₄ octahedron]", "K2": "1 O at 2.52 Å, 5 Br (1 at 3.29 and 4 at 3.66 Å) and 4 K at 3.61 Å [KOBr₅ octahedron, uneven bonds, angles 86 to 94°]", "K3": "2 O at 2.59 Å (180° apart), 2 Br at 3.46 Å, 8 K (2 at 3.61, 4 at 3.66 and 2 at 3.70 Å) and 2 I at 3.70 Å [KO₂Br₂I₂ octahedron, angles 87 to 97°]", "O": "6 K (1 at 2.52, 4 at 2.59 and 1 at 2.65 Å)", "I": "12 K (4 at 3.66 and 8 at 3.70 Å)", "Br": "9 K (1 at 3.29, 4 at 3.46 and 4 at 3.66 Å)"}, "lowest_mixture_of_other_formulas": [{"formula": "K6OBr4", "space_group": "R-3c", "share_of_atoms": 0.458, "formation_energy_eV_per_atom": -1.779, "structure_is_by_analogy": true}, {"formula": "K3OI", "space_group": "Pm-3m", "share_of_atoms": 0.417, "formation_energy_eV_per_atom": -1.441, "structure_is_from": "the Materials Project"}, {"formula": "K2O", "space_group": "Fm-3m", "share_of_atoms": 0.125, "formation_energy_eV_per_atom": -1.214, "structure_is_from": "the Materials Project"}], "energy_above_that_mixture_meV_per_atom": 2}, "notes_on_the_results": {"notes": ["No moments survive from a start with parallel spins.", "The band gap is direct, at Γ."], "on_the_method": {"known_error": "On compounds with a large volume per atom in our tests, it missed measured formation enthalpies by 0.06 eV per atom and volumes by 1.7% on average. Its competing phases and elements may have used any of our builds. Put on one zero, their energies agreed within 0.13 meV per atom in nine of ten, but about one magnetic run in fifty ended in another state."}}, "run_times": {"relaxation_and_ground_state": ["The learned potential PET-MAD, first guess at the structure, which DFT may not use (12 atoms): 13 s on 4 vCPUs (AMD EPYC).", "r²SCAN+rVV10 single point, 3 runs (12 atoms): from 11 s (25 k-points) to 20 s (100 k-points) on 4 vCPUs (Intel Xeon), summing to 49 s.", "r²SCAN+rVV10 relaxation (12 atoms, 25 k-points, 5 steps): 21 s on 4 vCPUs (Intel Xeon).", "r²SCAN+rVV10 single point with band energies, 2 runs (12 atoms, 25 k-points): 8 s (bands at 3 k-points) and 23 s (bands at 31 k-points) on 4 vCPUs (Intel Xeon).", "r²SCAN+rVV10+SOC single point with band energies (12 atoms, 25 k-points, bands at 6 k-points): 5 s on 16 vCPUs (Intel Xeon).", "Together these used 8.9 vCPU-minutes."]}}